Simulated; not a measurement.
{"material": "amorphous DyInO₃ on Si", "family": "amorphous insulators on silicon, germanium and other cubic channels", "design": {"channel": "Si", "host": "In", "guest": "Dy", "share": 0.5, "nitrogen": 0}, "what": "one periodic stack of amorphous DyInO₃ and Si(001), with two interfaces", "formula": "Dy23In23O85Si88", "method": "A stack is periodic, with two abrupt interfaces on Si(001), and has no native oxide, interlayer, hydrogen or fixed charge. The insulator has just enough extra anions to take the electrons of the faces' cut bonds. The insulator was melted and quenched between the faces by the learned potential PET-MAD, with every mass set to 25 u, under restraints that keep the channel whole, its back bonds free of anions, the anions apart and the film unpolarised. Then r²SCAN relaxed it for up to about eight steps at one k-point, with the channel's inner planes held, and lined up the two sides by the potentials at their atoms. The insulator's edges are medians over 6 cells of the glass alone, which PET-MAD quenched and r²SCAN relaxed. They are from PBE0 with 1/ε∞ of exact exchange, in one snapshot of PET-MAD's zero-point and 300 K vibrations. The channel's edges are HSE06's at r²SCAN's lattice, with the valence edge raised as spin–orbit coupling raises r²SCAN's. The code is our DFT code, but for the channel's lattice and spin–orbit shift and the glass's ε∞, which are VASP's.", "check_against_measurements": {"summary": "This method failed its check, against internal photoemission from one group on 12 channels and photoemission from seven groups on silicon. Between channels, a change in the insulator's conduction edge over the channel's valence edge was 0.68 eV off (root mean square), where 0.5 was allowed and predicting no change gives 0.70. A change of insulator was 0.69 eV off for electrons, against 0.64, and 0.87 for holes, against 0.92. Without silica, both were about twice as far off as predicting no change. Against internal photoemission, the conduction edges of insulators other than silica lay 0.5 eV too low on silicon, on average, and 0.5 eV too high on germanium. Barriers for holes were 0.7 eV too high on average, and Al₂O₃'s and HfO₂'s on silicon 0.9 to 2.3 eV too high. Nine of the alloy channels weren't compared, SiGe among them. The channel's gap, which the barrier for electrons subtracts, is unchecked, as are the density, the permittivity and the bonds.", "properties": {}}, "known_limit": "Where our DFT code holds a lanthanide's 4f shell in the core, it uses pslibrary's PAW files with an added f projector. That projector was set by agreement with VASP, so a repeat in VASP isn't wholly independent.", "caveats": ["The potential feels no long-range field, and it sets where the ions near the interface end up, and so the interface's dipole. Melting eight pairs again in r²SCAN moved their mean barriers by up to 0.7 eV, and the standard errors leave that out.", "A stack has a gap if r²SCAN gives it over 0.3 eV at its one k-point. The others are averaged in, and the mean is unsound if they are the majority.", "The learned potential treated Dy as Y. DFT has Dy with its 4f shell in the core, so the edges leave out any 4f levels.", "By our own rule, a cell is partly crystallised if its cations' strongest Bragg peak is over half a perfect crystal's. Glassy ones have 0.15 to 0.4 of it, and some lie between.", "The hybrid's gaps of these glasses can miss those of real films by about 2 eV either way. Silica's is 9.9 eV against a measured 8.9 (Afanas'ev and Stesmans, 2000)."], "against_photoemission": "This very pair wasn't compared. This design may miss by another amount.", "this_stack": {"electron_barrier_ev": -0.29, "hole_barrier_ev": 3.006, "r2scan_gap_at_one_k_point_ev": 0.701}, "mean_of_all_stacks": {"electron_barrier_ev": -0.153, "hole_barrier_ev": 2.871, "percent_with_a_gap": 60.0}, "partly_crystallised": false, "strongest_bragg_peak_of_the_cations": 0.302, "mean_atom_of_the_channel_faces": {"bonds_to_insulator_anions": 2.25, "bonds_to_insulator_cations": 0.0, "bonds_along_the_face": 0.0, "share_with_under_four_bonds": 0.0}, "largest_force_left_ev_angstrom": 0.126, "quench_ps": 13.8, "structure_from_learned_potential": {"lattice_angstrom": [[10.88, 0.0, 0.0], [0.0, 10.88, 0.0], [0.0, 0.0, 31.256]], "sites_fractional": [["Si", 0.9739, 0.9873, 0.4376], ["Si", 0.2702, 0.2726, 0.4344], ["Si", 0.0245, 0.5137, 0.4401], ["Si", 0.2521, 0.7013, 0.4423], ["Si", 0.5215, 0.0042, 0.4342], ["Si", 0.7172, 0.2266, 0.4446], ["Si", 0.4858, 0.4728, 0.4335], ["Si", 0.7706, 0.7768, 0.4361], ["Si", 0.1281, 0.3799, 0.3921], ["Si", 0.3759, 0.1207, 0.3936], ["Si", 0.1152, 0.8903, 0.392], ["Si", 0.379, 0.6163, 0.3909], ["Si", 0.6287, 0.3656, 0.3935], ["Si", 0.8677, 0.1338, 0.3978], ["Si", 0.6324, 0.8756, 0.3894], ["Si", 0.8768, 0.6218, 0.3974], ["Si", 0.9983, 0.25, 0.351], ["Si", 0.2493, 0.0028, 0.3481], ["Si", 0.9994, 0.7464, 0.3503], ["Si", 0.2499, 0.4994, 0.3468], ["Si", 0.4992, 0.2483, 0.3488], ["Si", 0.7552, 0.0068, 0.3485], ["Si", 0.5011, 0.7502, 0.3487], ["Si", 0.7513, 0.4994, 0.351], ["Si", 0.125, 0.125, 0.3046], ["Si", 0.375, 0.375, 0.3046], ["Si", 0.125, 0.625, 0.3046], ["Si", 0.375, 0.875, 0.3046], ["Si", 0.625, 0.125, 0.3046], ["Si", 0.875, 0.375, 0.3046], ["Si", 0.625, 0.625, 0.3046], ["Si", 0.875, 0.875, 0.3046], ["Si", 0.0, 0.0, 0.2611], ["Si", 0.25, 0.25, 0.2611], ["Si", 0.0, 0.5, 0.2611], ["Si", 0.25, 0.75, 0.2611], ["Si", 0.5, 0.0, 0.2611], ["Si", 0.75, 0.25, 0.2611], ["Si", 0.5, 0.5, 0.2611], ["Si", 0.75, 0.75, 0.2611], ["Si", 0.125, 0.375, 0.2175], ["Si", 0.375, 0.125, 0.2175], ["Si", 0.125, 0.875, 0.2175], ["Si", 0.375, 0.625, 0.2175], ["Si", 0.625, 0.375, 0.2175], ["Si", 0.875, 0.125, 0.2175], ["Si", 0.625, 0.875, 0.2175], ["Si", 0.875, 0.625, 0.2175], ["Si", 0.0, 0.25, 0.174], ["Si", 0.25, 0.0, 0.174], ["Si", 0.0, 0.75, 0.174], ["Si", 0.25, 0.5, 0.174], ["Si", 0.5, 0.25, 0.174], ["Si", 0.75, 0.0, 0.174], ["Si", 0.5, 0.75, 0.174], ["Si", 0.75, 0.5, 0.174], ["Si", 0.125, 0.125, 0.1305], ["Si", 0.375, 0.375, 0.1305], ["Si", 0.125, 0.625, 0.1305], ["Si", 0.375, 0.875, 0.1305], ["Si", 0.625, 0.125, 0.1305], ["Si", 0.875, 0.375, 0.1305], ["Si", 0.625, 0.625, 0.1305], ["Si", 0.875, 0.875, 0.1305], ["Si", 0.9998, 0.9982, 0.0862], ["Si", 0.2462, 0.2493, 0.0822], ["Si", 0.0016, 0.4989, 0.0826], ["Si", 0.2551, 0.7506, 0.0858], ["Si", 0.4997, 0.0046, 0.0869], ["Si", 0.7489, 0.2502, 0.0876], ["Si", 0.4984, 0.5037, 0.0864], ["Si", 0.7548, 0.7455, 0.0841], ["Si", 0.1272, 0.379, 0.0351], ["Si", 0.3858, 0.1287, 0.0379], ["Si", 0.1187, 0.8669, 0.041], ["Si", 0.3665, 0.6165, 0.0415], ["Si", 0.6295, 0.3782, 0.0437], ["Si", 0.8756, 0.1295, 0.0442], ["Si", 0.6261, 0.8793, 0.0456], ["Si", 0.8785, 0.6226, 0.034], ["Si", 0.9714, 0.2648, 0.9948], ["Si", 0.306, 0.9895, 0.9858], ["Si", 0.0435, 0.7138, 0.9924], ["Si", 0.257, 0.48, 0.9779], ["Si", 0.4841, 0.2898, 0.9977], ["Si", 0.7439, 0.0115, 0.0025], ["Si", 0.4857, 0.7651, 0.005], ["Si", 0.7626, 0.4733, 0.9947], ["O", 0.4335, 0.1432, 0.5233], ["O", 0.1761, 0.8145, 0.8447], ["O", 0.2118, 0.2299, 0.4804], ["O", 0.0539, 0.8034, 0.9488], ["Dy", 0.2092, 0.7033, 0.9118], ["O", 0.2714, 0.7336, 0.5922], ["O", 0.8276, 0.5007, 0.5984], ["O", 0.7998, 0.0348, 0.5451], ["O", 0.2378, 0.6061, 0.6772], ["O", 0.0247, 0.005, 0.8759], ["O", 0.7956, 0.9046, 0.8069], ["In", 0.2171, 0.2694, 0.7987], ["In", 0.0053, 0.9927, 0.9431], ["O", 0.6431, 0.4373, 0.6604], ["Dy", 0.1878, 0.8997, 0.6331], ["O", 0.5113, 0.1769, 0.7108], ["Dy", 0.4797, 0.3381, 0.5242], ["In", 0.6548, 0.5924, 0.6206], ["O", 0.2318, 0.2652, 0.7333], ["Dy", 0.2914, 0.0198, 0.8559], ["O", 0.9651, 0.7749, 0.5459], ["Dy", 0.2352, 0.6139, 0.8157], ["O", 0.016, 0.7669, 0.649], ["O", 0.9448, 0.051, 0.6953], ["Dy", 0.0506, 0.4002, 0.8942], ["O", 0.3409, 0.5762, 0.9451], ["O", 0.664, 0.1063, 0.7754], ["O", 0.5442, 0.7136, 0.6601], ["O", 0.565, 0.8601, 0.5534], ["O", 0.0046, 0.1889, 0.95], ["O", 0.6876, 0.0171, 0.6336], ["O", 0.1892, 0.0842, 0.6678], ["O", 0.0519, 0.0251, 0.4802], ["O", 0.8746, 0.7652, 0.8859], ["O", 0.8729, 0.8799, 0.4534], ["O", 0.4954, 0.8849, 0.7326], ["O", 0.3193, 0.0272, 0.9347], ["Dy", 0.7037, 0.3327, 0.9066], ["In", 0.5155, 0.7515, 0.8259], ["In", 0.7265, 0.814, 0.9259], ["O", 0.8255, 0.258, 0.6316], ["In", 0.634, 0.2971, 0.7586], ["O", 0.3931, 0.9013, 0.6482], ["O", 0.1289, 0.541, 0.7566], ["Dy", 0.7975, 0.7349, 0.758], ["O", 0.3725, 0.8539, 0.985], ["O", 0.811, 0.3513, 0.7399], ["O", 0.2093, 0.3878, 0.9369], ["O", 0.1248, 0.626, 0.4544], ["In", 0.9516, 0.6485, 0.5989], ["In", 0.0005, 0.0356, 0.5459], ["O", 0.7583, 0.8778, 0.7075], ["O", 0.8628, 0.3646, 0.9746], ["O", 0.1281, 0.5994, 0.9721], ["O", 0.992, 0.0921, 0.7833], ["In", 0.7906, 0.6125, 0.857], ["In", 0.347, 0.1911, 0.671], ["Dy", 0.9474, 0.4631, 0.7768], ["Dy", 0.1258, 0.0136, 0.736], ["Dy", 0.7778, 0.8413, 0.5409], ["Dy", 0.3661, 0.3217, 0.8908], ["In", 0.5176, 0.0749, 0.9302], ["O", 0.314, 0.7095, 0.49], ["O", 0.4584, 0.1471, 0.87], ["O", 0.4669, 0.1426, 0.6211], ["Dy", 0.1287, 0.3672, 0.5296], ["O", 0.8313, 0.931, 0.9679], ["O", 0.381, 0.6772, 0.8674], ["O", 0.6241, 0.2748, 0.5721], ["O", 0.0134, 0.2318, 0.5638], ["Dy", 0.2947, 0.527, 0.6069], ["O", 0.0346, 0.3697, 0.6723], ["O", 0.625, 0.9513, 0.8982], ["O", 0.6329, 0.6967, 0.8805], ["O", 0.034, 0.3321, 0.8233], ["O", 0.5147, 0.2695, 0.9448], ["Dy", 0.5733, 0.0698, 0.5669], ["Dy", 0.2854, 0.0356, 0.4955], ["Dy", 0.0114, 0.184, 0.6438], ["O", 0.1258, 0.5654, 0.8724], ["O", 0.109, 0.5506, 0.5709], ["In", 0.5112, 0.4773, 0.8037], ["O", 0.9964, 0.4435, 0.4845], ["In", 0.9818, 0.8414, 0.834], ["O", 0.9935, 0.8389, 0.7569], ["O", 0.4871, 0.9397, 0.822], ["O", 0.3857, 0.3645, 0.4505], ["O", 0.6834, 0.4997, 0.9507], ["In", 0.4691, 0.0481, 0.7636], ["O", 0.6189, 0.1103, 0.4516], ["O", 0.2105, 0.2063, 0.8626], ["O", 0.5291, 0.5213, 0.4807], ["O", 0.7014, 0.7436, 0.4817], ["O", 0.2834, 0.0699, 0.7852], ["O", 0.1887, 0.944, 0.5484], ["In", 0.8362, 0.0198, 0.7508], ["O", 0.5726, 0.7316, 0.9629], ["In", 0.0705, 0.7005, 0.7118], ["O", 0.4047, 0.6474, 0.7756], ["In", 0.4564, 0.7832, 0.602], ["O", 0.5054, 0.6069, 0.5748], ["Dy", 0.8454, 0.4318, 0.675], ["O", 0.3796, 0.3936, 0.9927], ["O", 0.0032, 0.9954, 0.6114], ["Dy", 0.6262, 0.2382, 0.6465], ["In", 0.1957, 0.4299, 0.7017], ["O", 0.6558, 0.1026, 0.9753], ["O", 0.774, 0.1778, 0.8638], ["O", 0.4545, 0.9221, 0.4714], ["O", 0.777, 0.7546, 0.6082], ["Dy", 0.8154, 0.3103, 0.5598], ["Dy", 0.3803, 0.7325, 0.7092], ["O", 0.3101, 0.3685, 0.6505], ["In", 0.5145, 0.5914, 0.9184], ["O", 0.8502, 0.441, 0.877], ["Dy", 0.1557, 0.7372, 0.5352], ["O", 0.3248, 0.4187, 0.824], ["O", 0.7429, 0.2872, 0.4907], ["In", 0.8606, 0.9113, 0.649], ["O", 0.2077, 0.8442, 0.7071], ["O", 0.8969, 0.5972, 0.7165], ["O", 0.9162, 0.6397, 0.8071], ["O", 0.21, 0.8425, 0.4323], ["O", 0.546, 0.4345, 0.8746], ["O", 0.1602, 0.9695, 0.9994], ["Dy", 0.5111, 0.7151, 0.504], ["O", 0.3148, 0.4066, 0.5509], ["In", 0.9558, 0.1579, 0.8433], ["In", 0.5818, 0.9169, 0.6754], ["In", 0.6646, 0.029, 0.8398], ["O", 0.6552, 0.6313, 0.7986]]}, "structure_after_r2scan": {"lattice_angstrom": [[10.88, 0.0, 0.0], [0.0, 10.88, 0.0], [0.0, 0.0, 31.256]], "sites_fractional": [["Si", 0.9739, 0.9888, 0.4387], ["Si", 0.2687, 0.2774, 0.4351], ["Si", 0.0234, 0.5148, 0.4421], ["Si", 0.2505, 0.7033, 0.4432], ["Si", 0.5196, 0.0112, 0.4349], ["Si", 0.7185, 0.2285, 0.4434], ["Si", 0.4844, 0.4765, 0.4327], ["Si", 0.77, 0.7801, 0.4362], ["Si", 0.1248, 0.3817, 0.393], ["Si", 0.3737, 0.1249, 0.3938], ["Si", 0.1139, 0.8926, 0.3922], ["Si", 0.3768, 0.6196, 0.391], ["Si", 0.6275, 0.3678, 0.3934], ["Si", 0.8675, 0.1335, 0.3976], ["Si", 0.6303, 0.8792, 0.3903], ["Si", 0.8765, 0.6233, 0.3984], ["Si", 0.9985, 0.25, 0.3508], ["Si", 0.2494, 0.0031, 0.3483], ["Si", 0.0004, 0.7474, 0.3507], ["Si", 0.2487, 0.4992, 0.3471], ["Si", 0.4992, 0.2496, 0.3486], ["Si", 0.755, 0.0062, 0.3483], ["Si", 0.5017, 0.7517, 0.3488], ["Si", 0.7519, 0.5002, 0.3509], ["Si", 0.125, 0.125, 0.3046], ["Si", 0.375, 0.375, 0.3046], ["Si", 0.125, 0.625, 0.3046], ["Si", 0.375, 0.875, 0.3046], ["Si", 0.625, 0.125, 0.3046], ["Si", 0.875, 0.375, 0.3046], ["Si", 0.625, 0.625, 0.3046], ["Si", 0.875, 0.875, 0.3046], ["Si", 0.0, 0.0, 0.2611], ["Si", 0.25, 0.25, 0.2611], ["Si", 0.0, 0.5, 0.2611], ["Si", 0.25, 0.75, 0.2611], ["Si", 0.5, 0.0, 0.2611], ["Si", 0.75, 0.25, 0.2611], ["Si", 0.5, 0.5, 0.2611], ["Si", 0.75, 0.75, 0.2611], ["Si", 0.125, 0.375, 0.2175], ["Si", 0.375, 0.125, 0.2175], ["Si", 0.125, 0.875, 0.2175], ["Si", 0.375, 0.625, 0.2175], ["Si", 0.625, 0.375, 0.2175], ["Si", 0.875, 0.125, 0.2175], ["Si", 0.625, 0.875, 0.2175], ["Si", 0.875, 0.625, 0.2175], ["Si", 0.0, 0.25, 0.174], ["Si", 0.25, 0.0, 0.174], ["Si", 0.0, 0.75, 0.174], ["Si", 0.25, 0.5, 0.174], ["Si", 0.5, 0.25, 0.174], ["Si", 0.75, 0.0, 0.174], ["Si", 0.5, 0.75, 0.174], ["Si", 0.75, 0.5, 0.174], ["Si", 0.125, 0.125, 0.1305], ["Si", 0.375, 0.375, 0.1305], ["Si", 0.125, 0.625, 0.1305], ["Si", 0.375, 0.875, 0.1305], ["Si", 0.625, 0.125, 0.1305], ["Si", 0.875, 0.375, 0.1305], ["Si", 0.625, 0.625, 0.1305], ["Si", 0.875, 0.875, 0.1305], ["Si", 0.9965, 0.9996, 0.087], ["Si", 0.2465, 0.2489, 0.0829], ["Si", 0.0026, 0.4966, 0.0831], ["Si", 0.2572, 0.7477, 0.0852], ["Si", 0.5013, 0.0022, 0.0876], ["Si", 0.7466, 0.2506, 0.0879], ["Si", 0.4977, 0.5034, 0.0865], ["Si", 0.7586, 0.7401, 0.086], ["Si", 0.1246, 0.3751, 0.0357], ["Si", 0.3878, 0.1292, 0.0399], ["Si", 0.1162, 0.8675, 0.0441], ["Si", 0.3677, 0.6103, 0.0392], ["Si", 0.6253, 0.3776, 0.0442], ["Si", 0.8665, 0.1242, 0.0444], ["Si", 0.627, 0.8679, 0.0494], ["Si", 0.8784, 0.6201, 0.0348], ["Si", 0.9661, 0.2609, 0.9978], ["Si", 0.3042, 0.9891, 0.9904], ["Si", 0.0428, 0.7184, 0.9953], ["Si", 0.2516, 0.4823, 0.9811], ["Si", 0.484, 0.2849, 0.9974], ["Si", 0.7327, 0.9984, 0.0046], ["Si", 0.4884, 0.7638, 0.0062], ["Si", 0.7596, 0.4717, 0.9961], ["O", 0.43, 0.1552, 0.5227], ["O", 0.1634, 0.8098, 0.8454], ["O", 0.2114, 0.2377, 0.4816], ["O", 0.0483, 0.8048, 0.9509], ["Dy", 0.2015, 0.6972, 0.9108], ["O", 0.2775, 0.7506, 0.594], ["O", 0.8306, 0.507, 0.5947], ["O", 0.8035, 0.0411, 0.5448], ["O", 0.2281, 0.6084, 0.6765], ["O", 0.0343, 0.0144, 0.8805], ["O", 0.7797, 0.8819, 0.8046], ["In", 0.2234, 0.273, 0.8005], ["In", 0.0, 0.9924, 0.9465], ["O", 0.6405, 0.442, 0.653], ["Dy", 0.1877, 0.9088, 0.6354], ["O", 0.5353, 0.1795, 0.7001], ["Dy", 0.4812, 0.3499, 0.524], ["In", 0.6491, 0.5969, 0.6156], ["O", 0.2704, 0.284, 0.7356], ["Dy", 0.2514, 0.0365, 0.8649], ["O", 0.9673, 0.7846, 0.5467], ["Dy", 0.2256, 0.6181, 0.8141], ["O", 0.0123, 0.7764, 0.6474], ["O", 0.9472, 0.0547, 0.6993], ["Dy", 0.0488, 0.3923, 0.8907], ["O", 0.3376, 0.5652, 0.942], ["O", 0.6873, 0.1111, 0.7755], ["O", 0.4926, 0.6665, 0.6522], ["O", 0.5671, 0.8711, 0.5527], ["O", 0.0001, 0.1835, 0.9538], ["O", 0.6855, 0.0276, 0.633], ["O", 0.1921, 0.0885, 0.6722], ["O", 0.0515, 0.0274, 0.4813], ["O", 0.8778, 0.7681, 0.8818], ["O", 0.8715, 0.8827, 0.4551], ["O", 0.484, 0.8979, 0.7359], ["O", 0.3115, 0.0216, 0.9392], ["Dy", 0.6987, 0.3375, 0.9054], ["In", 0.5061, 0.7531, 0.8238], ["In", 0.7268, 0.8172, 0.9223], ["O", 0.8362, 0.2658, 0.6284], ["In", 0.6131, 0.2821, 0.7554], ["O", 0.402, 0.9107, 0.6515], ["O", 0.1238, 0.5464, 0.7554], ["Dy", 0.7867, 0.7215, 0.756], ["O", 0.3716, 0.8554, 0.9923], ["O", 0.7801, 0.3547, 0.7315], ["O", 0.1842, 0.3986, 0.9404], ["O", 0.1253, 0.6257, 0.4551], ["In", 0.9503, 0.6571, 0.5982], ["In", 0.0021, 0.0451, 0.5482], ["O", 0.7455, 0.8794, 0.7049], ["O", 0.8581, 0.3608, 0.9785], ["O", 0.1359, 0.6109, 0.9767], ["O", 0.9775, 0.0408, 0.7933], ["In", 0.7934, 0.6104, 0.8543], ["In", 0.3503, 0.1995, 0.6708], ["Dy", 0.944, 0.4403, 0.7641], ["Dy", 0.1166, 0.9998, 0.7396], ["Dy", 0.7787, 0.8484, 0.5389], ["Dy", 0.3547, 0.3387, 0.8985], ["In", 0.5087, 0.0713, 0.9274], ["O", 0.312, 0.7159, 0.4908], ["O", 0.4184, 0.1561, 0.8762], ["O", 0.4646, 0.1513, 0.6176], ["Dy", 0.1373, 0.3779, 0.5325], ["O", 0.8234, 0.9274, 0.9684], ["O", 0.3761, 0.6787, 0.8677], ["O", 0.6312, 0.2805, 0.5681], ["O", 0.0215, 0.2401, 0.5634], ["Dy", 0.3065, 0.5432, 0.6107], ["O", 0.0186, 0.3604, 0.6924], ["O", 0.6412, 0.969, 0.8977], ["O", 0.6361, 0.6967, 0.8796], ["O", 0.0256, 0.3193, 0.8138], ["O", 0.532, 0.2624, 0.9466], ["Dy", 0.5728, 0.0786, 0.5641], ["Dy", 0.2832, 0.0444, 0.4965], ["Dy", 0.0132, 0.1872, 0.6505], ["O", 0.122, 0.5609, 0.8714], ["O", 0.1166, 0.5635, 0.5736], ["In", 0.5056, 0.4718, 0.803], ["O", 0.9986, 0.449, 0.4878], ["In", 0.9778, 0.8583, 0.8314], ["O", 0.9868, 0.8253, 0.7555], ["O", 0.4828, 0.9398, 0.8285], ["O", 0.3842, 0.3697, 0.4508], ["O", 0.6814, 0.5011, 0.9525], ["In", 0.4372, 0.0573, 0.775], ["O", 0.6193, 0.1139, 0.4535], ["O", 0.1844, 0.234, 0.8692], ["O", 0.5306, 0.5244, 0.4795], ["O", 0.7013, 0.7451, 0.4816], ["O", 0.2329, 0.0717, 0.7947], ["O", 0.1888, 0.9559, 0.5508], ["In", 0.8287, 0.0058, 0.7503], ["O", 0.5672, 0.7406, 0.9614], ["In", 0.0656, 0.6972, 0.7093], ["O", 0.3931, 0.6522, 0.774], ["In", 0.4648, 0.798, 0.6034], ["O", 0.514, 0.6209, 0.5671], ["Dy", 0.8381, 0.4379, 0.6703], ["O", 0.3698, 0.3731, 0.9843], ["O", 0.0, 0.0059, 0.6144], ["Dy", 0.6338, 0.2461, 0.6406], ["In", 0.1976, 0.4332, 0.7036], ["O", 0.6204, 0.068, 0.9815], ["O", 0.7737, 0.1793, 0.8644], ["O", 0.4509, 0.9328, 0.4726], ["O", 0.7697, 0.7595, 0.6062], ["Dy", 0.8256, 0.3182, 0.5562], ["Dy", 0.3814, 0.74, 0.7082], ["O", 0.2835, 0.3667, 0.647], ["In", 0.5118, 0.5983, 0.917], ["O", 0.8501, 0.4443, 0.8807], ["Dy", 0.1608, 0.7479, 0.5381], ["O", 0.3202, 0.4254, 0.827], ["O", 0.7525, 0.2906, 0.4885], ["In", 0.8495, 0.9149, 0.6477], ["O", 0.2029, 0.8443, 0.7061], ["O", 0.8907, 0.6001, 0.709], ["O", 0.8939, 0.6031, 0.799], ["O", 0.207, 0.8435, 0.4323], ["O", 0.5405, 0.4356, 0.876], ["O", 0.1581, 0.9707, 0.0038], ["Dy", 0.5108, 0.7182, 0.5043], ["O", 0.3232, 0.421, 0.5533], ["In", 0.9528, 0.1588, 0.8433], ["In", 0.5679, 0.9788, 0.6837], ["In", 0.6675, 0.023, 0.8357], ["O", 0.6387, 0.6298, 0.7977]]}, "definitions": "The barrier for holes is the channel's valence edge less the insulator's, and that for electrons is the insulator's conduction edge less the channel's. By our own rule, the glass's valence edge passes over one filled level for every 20 anions, which in oxides usually puts it 0.2 to 0.7 eV under the highest, and with nitrogen can put it further. Its conduction edge passes over up to as many empty levels that are spread over fewer than ten atoms.", "run_times": ["r²SCAN and HSE06 on the channel's crystal in our DFT code (8 atoms): 26 s on 16 vCPUs (Intel Xeon).", "melt, quench and vibrations of the glass with PET-MAD, 6 runs (105 atoms): 1,313 to 1,738 s each on 4 vCPUs (AMD EPYC, Intel Xeon).", "r²SCAN relaxation of the glass in our DFT code, 6 runs (105 atoms): 130 to 475 s each on 16 vCPUs (AMD EPYC, Intel Xeon).", "levels of the glass in our DFT code, once with HSE06 and twice with dielectric-dependent PBE0, 6 runs (105 atoms): 298 to 578 s each on 16 vCPUs (AMD EPYC, Intel Xeon).", "melt and quench of the insulator on the channel with PET-MAD, 10 runs (219 atoms): 497 to 1,605 s each on 16 vCPUs (AMD EPYC, Intel Xeon).", "r²SCAN relaxation of the stack in our DFT code, 10 runs (219 atoms): 129 to 416 s each on 16 vCPUs (AMD EPYC, Intel Xeon)."]}